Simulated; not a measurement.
{"formula": "Na4TlBr5", "space_group": "Immm", "property": "relaxed structure and formation energy", "method": {"name": "r²SCAN+rVV10", "program": "our DFT code"}, "notes": ["A learned potential took the relaxation's first steps, and DFT finished it. No distortion of lower symmetry was looked for, except any that an order of spins or orbitals brings, so the crystal may be unstable against one.", "The values with spin–orbit coupling rest on a further run, with no atom moved. All the others leave it out. In our tests on six compounds, our DFT code and VASP differed by 0.01 eV per atom on average in the coupling's effect on the formation energy.", "The hull is built from a list of measured and predicted phases of these elements, in the same method. Most of those were relaxed by a learned potential and then loosely by DFT, which in a few left the potential's cell as it was.", "Without spin–orbit coupling, which lowers free atoms of Tl, Pb, Bi and Po, the cohesive energy is too high.", "A label such as Na1 counts that element's sites, in the structure's order.", "The formation energy is relative to bcc Na, hcp Tl and solid Br₂.", "Our list of phases has no other structure of this formula, so none was compared.", "Without spin–orbit coupling, the gap in r²SCAN+rVV10 of a halide of Tl or Pb is typically about 10% too narrow.", "With spin–orbit coupling a gap in r²SCAN+rVV10 is usually too narrow, so it needn't be nearer the real one than the gap without."], "structure": {"cell": {"a": 4.215, "b": 6.17, "c": 21.614}, "sites": [["Na", "4i", 0, 0, 0.2067], ["Na", "4i", 0, 0, 0.3972], ["Tl", "2a", 0, 0, 0], ["Br", "2d", 0.5, 0, 0.5], ["Br", "4j", 0.5, 0, 0.1144], ["Br", "4j", 0.5, 0, 0.302]], "relaxed_in": "r²SCAN+rVV10", "before_relaxation": {"source": "a calculated one, made by putting other elements into a structure from the Materials Project or the Crystallography Open Database and relaxing it with the learned potential PET-OMat", "space_group": "Immm", "cell": {"a": 4.343, "b": 6.309, "c": 22.015}, "sites": [["Na", "4i", 0, 0, 0.2057], ["Na", "4i", 0, 0, 0.3965], ["Tl", "2a", 0, 0, 0], ["Br", "2d", 0.5, 0, 0.5], ["Br", "4j", 0.5, 0, 0.1139], ["Br", "4j", 0.5, 0, 0.3018]]}}, "values": {"formation_energy_eV_per_atom": -1.599, "energy_above_hull_meV_per_atom": 32, "cohesive_energy_eV_per_atom": 3.03, "band_gap_eV": 3.29, "gap_is_direct": false, "least_direct_gap_eV": 3.36, "density_g_per_cm3": 4.11, "volume_Å3_per_atom": 28.11, "magnetic_order": "none", "formation_energy_with_spin_orbit_eV_per_atom": -1.581, "band_gap_with_spin_orbit_eV": 2.99, "least_direct_gap_with_spin_orbit_eV": 3.07, "dimensions_of_bonding": 3, "is_polar": false, "nearest_neighbours_Å": {"Na–Br": 2.9, "Tl–Br": 3.08}, "neighbours": {"Na1": "6 Br (2 at 2.90, 2 at 2.95 and 2 at 3.09 Å) [NaBr₆ octahedron]", "Na2": "6 Br (2 at 2.95, 2 at 3.06 and 2 at 3.10 Å) [NaBr₆ octahedron, angles 87 to 93°]", "Tl": "6 Br (2 at 3.08 and 4 at 3.25 Å) [TlBr₆ octahedron, angles 81 to 99°]", "Br1": "4 Na at 3.06 Å and 2 Tl at 3.08 Å", "Br2": "4 Na (2 at 2.90 and 2 at 3.10 Å) and 2 Tl at 3.25 Å", "Br3": "6 Na (4 at 2.95 and 2 at 3.09 Å)"}, "lowest_mixture_of_other_formulas": [{"formula": "NaBr", "space_group": "Fm-3m", "share_of_atoms": 0.8, "formation_energy_eV_per_atom": -1.8, "structure_is_from": "the Materials Project"}, {"formula": "TlBr", "space_group": "Pm-3m", "share_of_atoms": 0.2, "formation_energy_eV_per_atom": -0.954, "structure_is_from": "the Materials Project"}], "energy_above_that_mixture_meV_per_atom": 32}, "notes_on_the_results": {"notes": ["Through its 6 Br, Na1 shares edges with 11 Na and 1 Tl, and corners with 4 Na (Na–Br–Na 173 to 180°) and 2 Tl. Through its 6 Br, Na2 shares edges with 8 Na and 4 Tl, and corners with 6 Na (Na–Br–Na 171 to 180°). Through its 6 Br, Tl shares edges with 10 Na and 2 Tl, and corners with 4 Na and 2 Tl (Tl–Br–Tl 180°).", "The relaxed crystal is itself among the listed phases, one from Alexandria.", "No moments survive from a start with parallel spins.", "The band gap is indirect, from a point near k = (0.19, 0.5, 0.5) to the zone-boundary point k = (0.5, 0.5, 0). The least direct gap lies at the zone-boundary point k = (0.5, 0.5, 0). Here k is in the reciprocal axes of the conventional cell."], "on_the_method": {"known_error": "On compounds with a large volume per atom in our tests, it missed measured formation enthalpies by 0.06 eV per atom and volumes by 1.7% on average. Its competing phases and elements may have used any of our builds. Put on one zero, their energies agreed within 0.13 meV per atom in nine of ten, but about one magnetic run in fifty ended in another state."}}, "run_times": {"relaxation_and_ground_state": ["Our DFT code, r²SCAN+rVV10 single point, 3 runs (10 atoms): from 8 s (25 k-points) to 14 s (200 k-points) on 4 vCPUs (Intel Xeon), summing to 35 s.", "Our DFT code, r²SCAN+rVV10 relaxation (10 atoms, 36 k-points, 6 steps): 17 s on 4 vCPUs (Intel Xeon).", "Our DFT code, r²SCAN+rVV10 single point with band energies, 2 runs (10 atoms, 36 k-points): 9 s (bands at 51 k-points) and 12 s (bands at 62 k-points) on 16 vCPUs (Intel Xeon).", "Our DFT code, r²SCAN+rVV10+SOC single point with band energies, 2 runs (10 atoms, 25 k-points): 9 s (bands at 10 k-points) and 14 s (with a search for the band edges over many further k-points) on 16 vCPUs (Intel Xeon).", "Together these used 15 vCPU-minutes."]}}